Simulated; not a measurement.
{"formula": "SrPt3Ge", "space_group": "I4mm", "property": "Bader charges", "method": {"name": "r²SCAN, with Bader's analysis of the density", "program": "our DFT code", "known_error": "In our tests on over 100 crystals, our DFT code's and VASP's mean charges of an element differed by 0.01 e in the median, and by about 0.3 e at most, in perchlorates, where our DFT code's match a calculation with all the electrons."}, "notes": ["Sites are numbered by element in the order of the structure's list, and are given only where an element's atoms differ by 0.05 e or more.", "A Bader charge is not an oxidation state: in a salt it's usually smaller, and in an alloy it also counts how the atoms share the space.", "Our own script averages the atoms' charges, and gives any maximum of the density on a bond between two like atoms of a non-metal or metalloid to those atoms.", "Electrons between the atoms, as in an electride, count as an atom's unless the density has a maximum there.", "The values leave out spin–orbit coupling."], "values": {"mean_charges_e": {"Sr": 1.44, "Pt": -0.67, "Ge": 0.57}, "charges_of_unlike_sites_e": {"Pt1": -0.84, "Pt2": -0.59}, "mean_basin_volumes_Å3": {"Sr": 16.8, "Pt": 21.9, "Ge": 14.0}}, "structure": {"cell": {"a": 4.175, "c": 11.072}, "sites": [["Sr", "2a", 0, 0, 0], ["Pt", "2a", 0, 0, 0.4195], ["Pt", "4b", 0, 0.5, 0.2518], ["Ge", "2a", 0, 0, 0.633]], "relaxed_in": "r²SCAN", "starting_structure": "a calculated one from the Alexandria database"}, "ground_state": {"method": "r²SCAN", "program": "our DFT code", "energy_above_hull_meV_per_atom": 14, "magnetic_order": "none"}, "notes_on_the_results": {"notes": ["The remaining notes are on the crystal's structure and ground state.", "The crystal lies 14 meV per atom above another structure of this formula, one built by analogy with a form of SrPt₃P, in space group Cmcm."]}, "run_times": {"this_property": ["Our DFT code, r²SCAN single point with Bader charges (5 atoms, 864 k-points): 19 s on 4 vCPUs (AMD EPYC)."]}}